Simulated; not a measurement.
{"material": "amorphous SiO₂/largely crystalline HfO₂ with an oxide layer of 75% Nd and 25% Mo", "family": "dipole layers between amorphous silica and largely crystalline hafnia", "design": {"dopant": "Nd", "codopant": "Mo", "share": 25}, "added_cations_1e14_per_cm2": {"Mo": 1.81, "Nd": 5.44}, "method": "Learned potentials made this structure. NEP89 quenched the two films, and PET-MAD relaxed them, and then, with every mass set to 25 u, melted the middle of the stack at 5000 K, held it at 3200 K for 4.5 ps, cooled it to 1400 K in 9 ps and then to 100 K, and relaxed it. r²SCAN in our DFT code at 500 eV (PAW, Γ point, dipole correction) then relaxed it for up to 12 steps, towards 0.12 eV/Å. Atoms tagged 0 stayed where the potentials put them, and those tagged 2 moved as one body. The undoped stacks' and crystalline oxides' values were calculated beforehand in our DFT code, with the same PAW files. A threshold shift is the vacuum step of a blank, which is the same stack with a layer of HfO₂, less this stack's. The learned potential is poor for open 4f shells, so it melted La in place of Nd, and only the DFT relaxation tells the two apart. There Nd is trivalent, with its 4f electrons held in the core, so their levels are left out of the gap.", "check_against_measurements": "This method missed its check: for six elements, differences between mean shifts were 0.32 V off, where 0.25 was allowed and predicting no change gives 0.44. That supports a large change's direction, and not its size. The other quantities are unchecked. No measured shift was compared for Mo. No measured shift was compared for Nd.", "limits": "There is no silicon channel, gate metal or fixed charge, and the layer was put at the interface by hand. The potentials have no explicit long-range electrostatics. PET-MAD's energies favour large dipoles more than r²SCAN's do, so it probably exaggerates differences between layers. The slab's free faces can set its gap. The melt's height is fixed by an assumed volume for each oxide, which the added thickness mostly repeats.", "note": "This is one small glass. Its step scatters from glass to glass by 0.6 to 1.2 V, depending on the layer, so only the mean of many is a prediction. A state's shares are as our DFT code divides it among the atoms, and another division would give other shares.", "caution": "Some of these results are doubtful; see the notes after them.", "zero_of_the_shifts": "The blank only adds HfO₂ to HfO₂, which should shift nothing, yet its vacuum step lies 0.26 ± 0.05 V from that of the stack with no layer, for an unknown cause. So the zero of these shifts is unsure by about that much, and those from the blank were mostly more negative than the measured ones.", "threshold_shift_of_all_cells_V": {"mean": -0.444, "standard_error": 0.076, "cells": 126, "mean_from_the_stack_with_no_layer": -0.181}, "r2SCAN": {"vacuum_step_hafnia_less_silica_eV": -1.751, "slab_gap_eV": 2.507, "highest_filled_state_shares": {"O": 0.95, "Si": 0.0, "Hf": 0.04, "Nd": 0.0, "Mo": 0.0}, "lowest_empty_state_shares": {"O": 0.39, "Si": 0.01, "Hf": 0.01, "Nd": 0.02, "Mo": 0.58}, "threshold_shift_V": 0.786, "largest_force_left_eV_per_angstrom": 0.078, "dopants": {"Mo": {"effective_coordination_number": 4.07, "oxygen_bond_angstrom": 1.803, "share_of_its_oxygens_on_Si": 0.22, "share_of_its_oxygens_on_Hf": 0.56}, "Nd": {"effective_coordination_number": 5.64, "oxygen_bond_angstrom": 2.433, "share_of_its_oxygens_on_Si": 0.37, "share_of_its_oxygens_on_Hf": 0.63}}, "Si_O_Si_bridges": 41, "oxygens_on_one_Si": 14, "O_O_bonds": 0}, "HSE06_on_that_structure": {"vacuum_step_hafnia_less_silica_eV": -1.912, "slab_gap_eV": 3.577}, "structure_from_the_learned_potentials": {"cell_angstrom": [10.5, 10.5, 30.0], "elements": "O Si Si Si O O O Si O O O O O O O Si O O Si Si O O Si O O Si O O Si O Si O Si O Si O O O Si O O O O O Si Si O O O Si O O O O Si O O Si O O O O O Si O Si O Si Si Si O O O O Hf O O O Hf Hf O Hf O Hf Hf O O Hf O O O O Hf O O O O Hf Hf O O O Hf O O Hf O O O O Hf O Hf Hf O O Hf Hf Hf O O O O O O O O O Hf O O Hf Hf Hf Hf O O O O Hf O O O O Nd Nd O Nd O O O Mo Nd O O Nd O O O O O Nd O O O O Mo", "tags": "00010101100101010011101101110001011110000001000010010101011110101100010112121211111222221212111212222222112122211212121121221211112122121122211111111111111111111111111", "positions_angstrom": [[7.743, 0.365, 5.734], [9.655, 6.299, 8.353], [7.18, 1.645, 6.61], [8.615, 6.538, 11.184], [1.966, 5.513, 5.937], [3.079, 3.753, 10.026], [10.245, 7.582, 7.568], [2.377, 9.554, 10.507], [1.819, 0.525, 10.99], [6.762, 8.245, 5.54], [7.498, 1.3, 8.188], [9.781, 0.064, 10.61], [8.402, 5.485, 7.703], [5.327, 9.85, 13.333], [0.429, 5.288, 8.275], [6.066, 8.026, 17.604], [3.124, 0.401, 6.961], [3.268, 7.054, 7.699], [1.479, 8.146, 12.864], [4.093, 3.431, 11.303], [7.06, 6.079, 11.226], [9.973, 4.476, 5.983], [5.433, 6.223, 11.298], [5.096, 7.426, 12.323], [5.882, 6.712, 7.528], [8.686, 4.595, 14.51], [8.714, 8.106, 11.827], [7.308, 9.946, 10.272], [1.796, 0.036, 7.831], [5.55, 1.588, 6.41], [4.544, 6.226, 8.286], [1.455, 8.437, 11.258], [3.195, 3.532, 8.377], [9.12, 6.898, 9.711], [10.098, 3.813, 12.158], [4.81, 8.537, 16.69], [0.827, 3.954, 13.211], [1.057, 1.199, 8.725], [6.973, 10.341, 8.736], [4.412, 6.795, 5.401], [4.245, 4.676, 7.903], [9.366, 8.758, 5.549], [4.045, 2.17, 8.486], [4.72, 4.863, 11.792], [7.913, 9.271, 6.129], [8.308, 4.665, 6.306], [7.144, 5.593, 5.502], [2.264, 9.379, 8.876], [5.236, 2.327, 11.445], [2.872, 6.86, 6.121], [5.365, 10.351, 8.378], [4.792, 6.536, 9.842], [7.734, 9.245, 7.778], [3.885, 9.41, 11.079], [6.051, 6.814, 5.916], [10.461, 2.621, 11.022], [7.751, 3.126, 6.28], [8.538, 9.776, 11.362], [0.345, 8.97, 13.696], [2.956, 8.655, 13.42], [8.136, 6.076, 14.142], [1.903, 3.441, 7.365], [8.838, 3.522, 13.211], [0.908, 4.65, 6.842], [9.615, 5.283, 11.566], [4.354, 8.865, 12.555], [0.64, 10.018, 6.86], [0.274, 8.526, 6.369], [4.538, 0.976, 7.528], [0.474, 1.178, 10.327], [1.712, 7.989, 5.731], [8.121, 10.388, 12.794], [3.418, 5.944, 15.661], [2.209, 5.814, 22.778], [7.129, 2.327, 20.095], [10.182, 2.319, 22.571], [7.41, 7.655, 16.781], [2.21, 9.315, 22.781], [3.932, 2.899, 20.503], [1.761, 5.84, 19.569], [1.019, 0.533, 20.959], [9.281, 5.352, 20.726], [3.397, 1.373, 14.656], [3.676, 9.314, 24.178], [6.34, 0.571, 23.076], [7.455, 2.322, 22.779], [4.927, 5.82, 22.594], [6.34, 7.569, 23.077], [8.8, 3.489, 20.678], [4.97, 0.568, 24.551], [2.252, 3.754, 15.284], [7.786, 4.071, 24.595], [0.843, 10.268, 15.276], [3.799, 2.827, 17.022], [5.958, 3.958, 20.948], [7.452, 9.32, 22.782], [2.394, 9.724, 16.444], [3.675, 2.313, 24.178], [8.932, 2.319, 24.159], [10.225, 7.569, 24.526], [7.784, 0.572, 24.594], [10.181, 5.818, 22.571], [3.674, 5.814, 24.176], [4.927, 9.319, 22.595], [2.192, 7.595, 18.551], [5.001, 9.24, 20.445], [2.527, 7.563, 24.595], [4.006, 7.521, 20.537], [2.528, 4.064, 24.594], [4.971, 7.565, 24.552], [1.096, 0.564, 23.059], [4.98, 3.652, 14.526], [1.324, 5.586, 14.788], [1.096, 4.064, 23.056], [2.268, 2.409, 19.409], [2.527, 0.564, 24.599], [1.682, 2.961, 17.51], [8.932, 5.818, 24.159], [0.058, 2.253, 20.294], [0.846, 4.206, 20.911], [10.226, 4.066, 24.527], [6.475, 7.757, 21.024], [10.223, 0.569, 24.527], [4.971, 4.068, 24.553], [7.584, 5.801, 19.822], [4.928, 2.321, 22.596], [6.406, 0.402, 20.976], [5.137, 2.014, 19.338], [2.827, 7.789, 16.706], [0.938, 1.128, 13.578], [2.21, 2.313, 22.781], [5.427, 6.048, 20.326], [1.095, 7.565, 23.057], [8.931, 9.318, 24.159], [1.598, 9.181, 19.985], [7.454, 5.819, 22.78], [8.819, 1.09, 19.972], [3.438, 10.039, 19.522], [7.786, 7.568, 24.593], [6.34, 4.07, 23.077], [10.181, 9.319, 22.571], [1.122, 7.45, 20.946], [10.408, 9.337, 19.112], [10.367, 2.7, 18.341], [8.002, 5.321, 17.542], [8.527, 9.378, 20.306], [6.499, 0.91, 15.88], [8.632, 1.701, 16.726], [5.696, 4.798, 16.852], [1.349, 6.567, 13.091], [9.503, 10.032, 15.834], [4.316, 4.287, 15.974], [4.697, 0.532, 17.139], [3.617, 4.837, 20.067], [10.044, 4.954, 15.408], [6.206, 1.404, 13.394], [3.007, 2.907, 12.47], [7.476, 2.956, 18.287], [5.575, 6.718, 18.433], [7.908, 3.701, 15.618], [10.215, 5.841, 19.109], [8.378, 8.427, 14.471], [6.254, 9.287, 18.695], [1.876, 4.895, 17.797], [0.891, 1.673, 16.064], [1.168, 7.325, 15.758], [2.143, 2.364, 13.946]]}, "structure_after_r2SCAN": {"cell_angstrom": [10.5, 10.5, 30.0], "elements": "O Si Si Si O O O Si O O O O O O O Si O O Si Si O O Si O O Si O O Si O Si O Si O Si O O O Si O O O O O Si Si O O O Si O O O O Si O O Si O O O O O Si O Si O Si Si Si O O O O Hf O O O Hf Hf O Hf O Hf Hf O O Hf O O O O Hf O O O O Hf Hf O O O Hf O O Hf O O O O Hf O Hf Hf O O Hf Hf Hf O O O O O O O O O Hf O O Hf Hf Hf Hf O O O O Hf O O O O Nd Nd O Nd O O O Mo Nd O O Nd O O O O O Nd O O O O Mo", "tags": "00010101100101010011101101110001011110000001000010010101011110101100010112121211111222221212111212222222112122211212121121221211112122121122211111111111111111111111111", "positions_angstrom": [[7.743, 0.365, 5.734], [9.655, 6.299, 8.353], [7.18, 1.645, 6.61], [8.576, 6.502, 11.141], [1.966, 5.513, 5.937], [3.016, 3.747, 9.998], [10.245, 7.582, 7.568], [2.381, 9.497, 10.491], [1.82, 0.465, 10.956], [6.762, 8.245, 5.54], [7.498, 1.3, 8.188], [9.785, -0.004, 10.575], [8.402, 5.485, 7.703], [5.362, 9.676, 13.281], [0.429, 5.288, 8.275], [5.862, 8.1, 17.105], [3.124, 0.401, 6.961], [3.268, 7.054, 7.699], [1.43, 8.002, 12.753], [4.039, 3.36, 11.241], [7.033, 6.016, 11.126], [9.973, 4.476, 5.983], [5.414, 6.133, 11.263], [5.051, 7.28, 12.34], [5.882, 6.712, 7.528], [8.567, 4.565, 14.184], [8.616, 8.089, 11.783], [7.279, 9.949, 10.265], [1.796, 0.036, 7.831], [5.55, 1.588, 6.41], [4.544, 6.226, 8.286], [1.454, 8.348, 11.167], [3.195, 3.532, 8.377], [9.1, 6.93, 9.688], [10.054, 3.753, 11.982], [4.742, 8.704, 16.084], [0.722, 3.813, 13.1], [1.057, 1.199, 8.725], [6.973, 10.341, 8.736], [4.412, 6.795, 5.401], [4.245, 4.676, 7.903], [9.366, 8.758, 5.549], [4.045, 2.17, 8.486], [4.74, 4.75, 11.726], [7.913, 9.271, 6.129], [8.308, 4.665, 6.306], [7.144, 5.593, 5.502], [2.264, 9.379, 8.876], [5.127, 2.202, 11.339], [2.872, 6.86, 6.121], [5.365, 10.351, 8.378], [4.752, 6.522, 9.841], [7.734, 9.245, 7.778], [3.878, 9.317, 11.078], [6.051, 6.814, 5.916], [10.427, 2.565, 10.882], [7.751, 3.126, 6.28], [8.524, 9.75, 11.312], [0.229, 8.818, 13.502], [2.895, 8.525, 13.373], [8.082, 6.067, 13.823], [1.903, 3.441, 7.365], [8.726, 3.468, 12.933], [0.908, 4.65, 6.842], [9.618, 5.249, 11.426], [4.325, 8.726, 12.539], [0.64, 10.018, 6.86], [0.274, 8.526, 6.369], [4.538, 0.976, 7.528], [0.476, 1.114, 10.289], [1.712, 7.989, 5.731], [8.075, 10.389, 12.727], [3.376, 5.901, 15.378], [1.948, 5.785, 22.22], [6.882, 2.305, 19.581], [9.921, 2.29, 22.013], [7.199, 7.54, 16.391], [1.949, 9.285, 22.223], [3.707, 2.896, 19.995], [1.437, 5.8, 19.089], [0.765, 0.509, 20.41], [8.884, 5.368, 20.209], [3.387, 1.289, 14.464], [3.415, 9.284, 23.62], [6.079, 0.541, 22.518], [7.194, 2.292, 22.221], [4.667, 5.79, 22.036], [6.079, 7.539, 22.519], [8.53, 3.495, 20.193], [4.71, 0.538, 23.993], [2.215, 3.684, 15.056], [7.525, 4.041, 24.037], [0.672, 10.134, 15.016], [3.682, 2.864, 16.792], [5.675, 3.94, 20.405], [7.192, 9.29, 22.224], [2.25, 9.709, 16.197], [3.415, 2.284, 23.62], [8.672, 2.289, 23.601], [9.964, 7.539, 23.968], [7.523, 0.542, 24.036], [9.92, 5.788, 22.013], [3.414, 5.784, 23.618], [4.666, 9.29, 22.037], [2.0, 7.538, 18.151], [4.78, 9.18, 19.897], [2.267, 7.534, 24.037], [3.758, 7.517, 20.221], [2.267, 4.034, 24.036], [4.71, 7.536, 23.994], [0.835, 0.534, 22.501], [5.008, 3.59, 14.344], [1.226, 5.495, 14.66], [0.835, 4.034, 22.498], [2.017, 2.4, 18.967], [2.266, 0.534, 24.041], [1.498, 2.965, 17.071], [8.672, 5.788, 23.601], [-0.185, 2.239, 19.767], [0.583, 4.193, 20.375], [9.965, 4.036, 23.969], [6.277, 7.727, 20.463], [9.962, 0.539, 23.969], [4.71, 4.038, 23.995], [7.214, 5.773, 19.21], [4.668, 2.291, 22.038], [6.194, 0.346, 20.446], [4.892, 1.919, 18.886], [2.829, 7.78, 16.374], [0.918, 0.921, 13.319], [1.949, 2.283, 22.223], [5.1, 6.044, 19.76], [0.834, 7.535, 22.499], [8.67, 9.288, 23.601], [1.339, 9.133, 19.436], [7.194, 5.79, 22.222], [8.576, 1.083, 19.405], [3.239, 9.974, 18.95], [7.525, 7.539, 24.035], [6.079, 4.04, 22.519], [9.92, 9.289, 22.013], [0.813, 7.416, 20.411], [10.138, 9.276, 18.607], [10.147, 2.683, 17.817], [7.947, 5.26, 17.036], [8.227, 9.408, 19.799], [6.372, 0.905, 15.556], [8.403, 1.672, 16.326], [5.595, 4.857, 16.695], [1.306, 6.419, 12.936], [9.314, 10.015, 15.562], [4.282, 4.271, 15.736], [4.449, 0.538, 16.73], [3.35, 4.84, 19.487], [9.878, 4.901, 15.183], [6.095, 1.291, 13.222], [2.928, 2.861, 12.375], [7.272, 2.961, 17.827], [4.969, 7.025, 17.95], [7.73, 3.668, 15.244], [9.863, 5.795, 18.601], [8.129, 8.451, 14.233], [6.154, 9.341, 18.186], [1.542, 4.915, 17.284], [0.85, 1.64, 15.62], [1.145, 7.302, 15.499], [2.04, 2.211, 13.795]]}, "notes_on_the_results": {"known_limit": "Where our DFT code holds a lanthanide's 4f shell in the core, it uses pslibrary's PAW files with an added f projector. That projector was set by agreement with VASP, so a repeat in VASP isn't wholly independent. "}, "run_times": ["melt and quench of 2 cells with the learned potential PET-MAD, 64 runs (167 atoms): 3,159 to 6,174 s each on 4 vCPUs (AMD EPYC).", "r²SCAN relaxation in our DFT code, 128 runs (167 atoms): 173 to 892 s each on 16 vCPUs (AMD EPYC, Intel Xeon).", "HSE06 single point in our DFT code, 4 runs (167 atoms): 528 to 905 s each on 16 vCPUs (AMD EPYC)."]}